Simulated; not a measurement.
{"formula": "Cd(CH4N2S)2(SCN)2", "space_group": "P-1", "property": "relaxed structure and formation energy", "method": {"name": "r²SCAN+rVV10", "program": "dft", "known_error": "On molecular and organic crystals with hydrogen in our tests, none with a Hubbard U, it put 14 formation energies 0.1 eV per atom below their measured enthalpies, and made volumes 5% too small, on average. Its competing phases and elements may have used any of our builds. Put on one zero, their energies agreed within 0.13 meV per atom in nine of ten, but about one magnetic run in fifty ended in another state."}, "notes": ["The hull is built from a list of measured and predicted phases of these elements, in the same method. Most of those were relaxed by a learned potential and then loosely by DFT, which in a few left the potential's cell as it was.", "The formation energy leaves out zero-point energy, which matters with so much hydrogen, and in our tests those of compounds rich in N–H bonds lay 0.06 to 0.19 eV per atom below their measured enthalpies.", "An organic compound can lie far above the hull and still keep, since its bonds change only over high barriers.", "A label such as C1 counts that element's sites, in the structure's order.", "The formation energy is relative to hcp Cd, graphite, N₂ molecules, H₂ molecules and orthorhombic S₈.", "Our list of phases has no other structure of this formula, so none was compared.", "The gap in r²SCAN+rVV10 is typically 20 to 30% too narrow, by our tests."], "structure": {"cell": {"a": 3.998, "b": 7.496, "c": 10.043, "alpha": 84.97, "beta": 80.49, "gamma": 77.17}, "sites": [["Cd", "1a", 0, 0, 0], ["C", "2i", 0.1022, 0.8257, 0.3099], ["C", "2i", 0.2326, 0.3107, 0.1927], ["N", "2i", 0.0348, 0.0872, 0.7773], ["N", "2i", 0.0279, 0.5462, 0.7868], ["N", "2i", 0.364, 0.216, 0.2959], ["H", "2i", 0.1279, 0.5029, 0.6929], ["H", "2i", 0.1229, 0.4707, 0.8665], ["H", "2i", 0.2489, 0.2432, 0.3921], ["H", "2i", 0.4409, 0.8965, 0.72], ["S", "2i", 0.2825, 0.7063, 0.431], ["S", "2i", 0.3946, 0.2527, 0.0272]], "relaxed_in": "r²SCAN+rVV10", "before_relaxation": {"source": "a measured one from the Crystallography Open Database", "space_group": "P-1", "cell": {"a": 4.037, "b": 7.724, "c": 10.136, "alpha": 84.61, "beta": 80.83, "gamma": 75.32}, "sites": [["Cd", "1a", 0, 0, 0], ["C", "2i", 0.1093, 0.8211, 0.3062], ["C", "2i", 0.2265, 0.3052, 0.195], ["N", "2i", 0.0145, 0.0947, 0.782], ["N", "2i", 0.0306, 0.5508, 0.7858], ["N", "2i", 0.3572, 0.2102, 0.2975], ["H", "2i", 0.095, 0.51, 0.713], ["H", "2i", 0.099, 0.494, 0.855], ["H", "2i", 0.276, 0.234, 0.384], ["H", "2i", 0.442, 0.878, 0.714], ["S", "2i", 0.2838, 0.7017, 0.4296], ["S", "2i", 0.3812, 0.2462, 0.031]]}}, "values": {"formation_energy_eV_per_atom": -0.183, "energy_above_hull_meV_per_atom": 86, "cohesive_energy_eV_per_atom": 4.18, "band_gap_eV": 3.88, "gap_is_direct": false, "least_direct_gap_eV": 3.99, "density_g_per_cm3": 2.19, "volume_Å3_per_atom": 12.57, "magnetic_order": "none", "dimensions_of_bonding": 1, "is_polar": false, "nearest_neighbours_Å": {"N–H": 1.01, "C–N": 1.18, "C–S": 1.62, "Cd–N": 2.27}, "neighbours": {"Cd": "2 N at 2.27 Å (180° apart) and 4 S (2 at 2.71 and 2 at 2.78 Å) [CdN₂S₄ octahedron, angles 85 to 95°]", "C1": "1 N at 1.18 Å and 1 S at 1.62 Å (N–C–S 179°)", "C2": "2 N at 1.32 Å (120° apart) and 1 S at 1.74 Å", "N1": "1 C at 1.18 Å and 1 Cd at 2.27 Å (C–N–Cd 147°)", "N2 and N3": "2 H at 1.01 to 1.02 Å (118 to 119° apart) and 1 C at 1.32 Å", "H1 and H3": "1 N at 1.01 to 1.02 Å, facing 1 S at 2.52 to 2.70 Å (N–H···S 138 to 151°)", "H2": "1 N at 1.01 Å, facing 1 S at 2.41 Å (N–H···S 170°)", "H4": "1 N at 1.02 Å, facing 1 N at 1.95 Å (N–H···N 170°)", "S1": "1 C at 1.62 Å", "S2": "1 C at 1.74 Å and 2 Cd at 2.71 and 2.78 Å"}, "shortest_distances_of_other_pairs_Å": {"Cd–Cd": 4.0}, "lowest_mixture_of_other_formulas": [{"formula": "(NH4)2S5", "space_group": "P2_1/c", "share_of_atoms": 0.391, "formation_energy_eV_per_atom": -0.3, "structure_is_from": "the Materials Project"}, {"formula": "C3H6N6", "space_group": "P2_1/c", "share_of_atoms": 0.348, "formation_energy_eV_per_atom": -0.23}, {"formula": "C", "share_of_atoms": 0.104}, {"formula": "CdS", "space_group": "P6_3mc", "share_of_atoms": 0.087, "formation_energy_eV_per_atom": -0.786, "structure_is_from": "the Materials Project"}, {"formula": "N2", "space_group": "P4_2/mnm", "share_of_atoms": 0.07, "formation_energy_eV_per_atom": -0.047, "structure_is_from": "the Materials Project"}], "energy_above_that_mixture_meV_per_atom": 86}, "measured": ["Measured at an unlisted temperature: a = 4.037 Å, b = 7.724 Å, c = 10.136 Å, α = 84.61°, β = 80.83° and γ = 75.32° (Wang et al., Acta Crystallographica C, 2002; COD 2012778). The relaxed volume is 4.1% smaller. In the measured cell, the relaxed fractional coordinates put every atom but H within 0.10 Å of its measured place, and every H within 0.23 Å. A measured place of H is often rough, above all where it was found with X-rays, which hardly see H and put it too near the atom that it is bonded to.", "Measured: volume 13.10 Å³/atom (293 K, diffraction)."], "notes_on_the_results": {"notes": ["DFT reaches this structure both by itself and after a learned potential has taken the relaxation's first steps. No distortion of lower symmetry was looked for, except any that an order of spins or orbitals brings, so the crystal may be unstable against one.", "Through its 2 N and 4 S, Cd shares edges with 2 Cd. That count leaves out C.", "The strongest bonds, judged by their lengths, form chains, and the shortest contact between those is H–S at 2.41 Å. Between atoms other than H it is C–N at 3.20 Å.", "No moments survive from a start with parallel spins.", "The band gap is indirect, from a point near k = (−0.03, 0.12, 0.03) to the zone-boundary point k = (0.5, 0, 0.5). The least direct gap lies at the zone-boundary point k = (0.5, 0, 0.5). Here k is in the reciprocal axes of the conventional cell."]}, "run_times": {"relaxation_and_ground_state": ["The learned potential PET-MAD, first guess at the structure, which DFT may not use (23 atoms): 14 s on 4 vCPUs (Intel Xeon).", "r²SCAN+rVV10 single point, 2 runs (23 atoms, 30 k-points, spin-polarised): 8 to 9 s each on 16 vCPUs (AMD EPYC).", "r²SCAN+rVV10 relaxation, 4 runs (23 atoms): from 11 s (24 k-points, 7 steps) to 14 s (24 k-points, 8 steps) on 16 vCPUs (AMD EPYC), summing to 51 s.", "r²SCAN+rVV10 single point with band energies, 2 runs (23 atoms, 30 k-points): 9 s (bands at 83 k-points) and 13 s (bands at 155 k-points) on 16 vCPUs (AMD EPYC).", "Together these used 25 vCPU-minutes."]}}